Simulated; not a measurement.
{"formula": "Zr2RuPdSb2", "space_group": "I-42d", "property": "elastic stiffness", "method": {"name": "r²SCAN, from the stresses under strains of about 1% with the atoms relaxed, at 0 K", "program": "dft", "known_error": "In our tests of r²SCAN on semiconductors and insulators without moments, the bulk modulus was typically 6% from the measured one (167 crystals), and the shear modulus 4%, mostly too high (57)."}, "notes": ["The constants are the independent ones, in Voigt's notation, with x along a and y in the plane of a and b.", "The first three moduli are a polycrystal's, as Hill's means of Reuss's and Voigt's bounds, and they give the sound speeds and the Debye temperature. The hydrostatic bulk modulus is a single crystal's, in the limit of zero pressure. The minimum conductivity is Cahill's estimate of what vibrations alone would carry in the same solid fully disordered, at high temperature, and isn't the crystal's.", "An elastically stable crystal can still have unstable vibrations.", "The values leave out spin–orbit coupling."], "caution": "The crystal's structure or ground state is in some doubt; see the notes after the results.", "values": {"bulk_modulus_GPa": 140, "shear_modulus_GPa": 63.7, "young_modulus_GPa": 166, "poisson_ratio": 0.3, "elastically_stable": true, "elastic_constants_GPa": {"C11": 218, "C12": 100, "C13": 101, "C33": 223, "C44": 67.3, "C66": 65.4}, "density_g_per_cm3": 8.29, "hydrostatic_bulk_modulus_GPa": 140, "bulk_modulus_bounds_GPa": [140, 140], "shear_modulus_bounds_GPa": [63.5, 63.8], "universal_anisotropy_index": 0.02, "bulk_over_shear_modulus": 2.2, "young_moduli_along_x_y_z_GPa": [155, 155, 159], "linear_compressibilities_along_x_y_z_per_TPa": [2.41, 2.41, 2.31], "longitudinal_sound_speed_km_per_s": 5.21, "transverse_sound_speed_km_per_s": 2.77, "mean_sound_speed_km_per_s": 3.1, "debye_temperature_K": 333, "minimum_lattice_thermal_conductivity_W_per_m_K": 0.78}, "structure": {"cell": {"a": 6.336, "c": 12.638}, "sites": [["Zr", "8d", 0.2443, 0.25, 0.125], ["Ru", "4a", 0, 0, 0], ["Pd", "4b", 0, 0, 0.5], ["Sb", "8d", 0.7559, 0.25, 0.125]], "relaxed_in": "r²SCAN", "starting_structure": "a calculated one from the Open Quantum Materials Database"}, "ground_state": {"method": "r²SCAN", "program": "dft", "energy_above_hull_meV_per_atom": 0, "magnetic_order": "none"}, "notes_on_the_results": {"notes": ["The remaining notes are on the crystal's structure and ground state.", "Without spin–orbit coupling, a narrow gap in r²SCAN of a compound of Sb, Te, Hg or Tl can be too wide as well as too narrow."]}, "run_times": {"this_property": ["r²SCAN relaxation in a fixed cell for the elastic constants, 4 runs (12 atoms, 200 k-points, 4 steps): 33 to 42 s each on 16 vCPUs (AMD EPYC), summing to 2.5 min."]}}